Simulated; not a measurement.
{"formula": "CeCoIn5", "space_group": "P4/mmm", "property": "Bader charges", "method": {"name": "r²SCAN, with Bader's analysis of the density", "program": "our DFT code", "known_error": "In our tests on over 100 crystals, our DFT code's and VASP's mean charges of an element differed by 0.01 e in the median, and by about 0.3 e at most, in perchlorates, where our DFT code's match a calculation with all the electrons."}, "notes": ["Sites are numbered by element in the order of the structure's list, and are given only where an element's atoms differ by 0.05 e or more.", "A Bader charge is not an oxidation state: in a salt it's usually smaller, and in an alloy it also counts how the atoms share the space.", "Our own script averages the atoms' charges, and gives any maximum of the density on a bond between two like atoms of a non-metal or metalloid to those atoms.", "Electrons between the atoms, as in an electride, count as an atom's unless the density has a maximum there.", "The remaining notes are on the crystal's structure and ground state.", "r²SCAN leaves the 4f electron of trivalent Ce at the Fermi level, which can make an insulator a metal. A partly filled 4f shell has several states in r²SCAN, and a calculation can end in one that is up to 0.1 eV per atom above the lowest.", "r²SCAN can give a metal moments that are too large, or that the real one lacks, and can choose the wrong order."], "structure": {"cell": {"a": 4.635, "c": 7.492}, "sites": [["Ce", "1a", 0, 0, 0], ["Co", "1b", 0, 0, 0.5], ["In", "1c", 0.5, 0.5, 0], ["In", "4i", 0, 0.5, 0.3089]], "relaxed_in": "r²SCAN", "starting_structure": "a measured one from the Crystallography Open Database"}, "values": {"mean_charges_e": {"Ce": 1.2, "Co": -0.43, "In": -0.15}, "charges_of_unlike_sites_e": {"In1": -0.42, "In2": -0.09}, "mean_basin_volumes_Å3": {"Ce": 21.8, "Co": 16.2, "In": 24.6}}, "ground_state": {"method": "r²SCAN", "program": "our DFT code", "energy_above_hull_meV_per_atom": 0, "magnetic_order": "antiferromagnetic"}, "run_times": {"this_property": ["Our DFT code, r²SCAN single point with Bader charges (14 atoms, 288 k-points, spin-polarised): 41 s on 16 vCPUs (AMD EPYC)."]}}